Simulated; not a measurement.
{"formula": "Mg2Ag5Al3", "space_group": "C2/m", "property": "relaxed structure and formation energy", "method": {"name": "r²SCAN", "program": "dft", "known_error": "On alloys and other crystals with few anions or none in our tests, it missed measured formation enthalpies by 0.05 eV per atom and volumes by 1.5% on average. Its competing phases and elements may have used any of our builds. Put on one zero, their energies agreed within 0.13 meV per atom in nine of ten, but about one magnetic run in fifty ended in another state."}, "notes": ["A learned potential took the relaxation's first steps, and DFT finished it. No distortion of lower symmetry was looked for, except any that an order of spins or orbitals brings, so the crystal may be unstable against one.", "The hull is built from a list of measured and predicted phases of these elements, in the same method. Most of those were relaxed by a learned potential and then loosely by DFT, which in a few left the potential's cell as it was.", "In our tests the cohesive energies of 22 transition metals missed by 0.4 eV per atom on average, and a compound carries its elements' errors in proportion.", "The states at the Fermi level are averaged over about 0.1 eV.", "A label such as Ag1 counts that element's sites, in the structure's order.", "The formation energy is relative to hcp Mg, fcc Ag and fcc Al.", "Our list of phases has no other structure of this formula, so none was compared."], "structure": {"cell": {"a": 9.657, "b": 4.4, "c": 8.469, "beta": 90.71}, "sites": [["Mg", "4i", 0.4519, 0, 0.7793], ["Ag", "2a", 0, 0, 0], ["Ag", "4i", 0.1679, 0, 0.7478], ["Ag", "4i", 0.3391, 0, 0.4649], ["Al", "2c", 0, 0, 0.5], ["Al", "4i", 0.2622, 0, 0.0962]], "relaxed_in": "r²SCAN", "before_relaxation": {"source": "a calculated one from the Alexandria database", "space_group": "C2/m", "cell": {"a": 9.875, "b": 4.434, "c": 8.458, "beta": 91.07}, "sites": [["Mg", "4i", 0.4547, 0, 0.7812], ["Ag", "2a", 0, 0, 0], ["Ag", "4i", 0.1707, 0, 0.7494], ["Ag", "4i", 0.3404, 0, 0.4649], ["Al", "2c", 0, 0, 0.5], ["Al", "4i", 0.2556, 0, 0.0995]]}}, "values": {"formation_energy_eV_per_atom": -0.042, "energy_above_hull_meV_per_atom": 93, "cohesive_energy_eV_per_atom": 2.9, "band_gap_eV": 0.0, "states_at_fermi_level_per_eV_per_atom": 0.25, "unenhanced_sommerfeld_coefficient_mJ_per_K2_per_mol_of_atoms": 0.59, "density_g_per_cm3": 6.17, "volume_Å3_per_atom": 17.99, "magnetic_order": "none", "dimensions_of_bonding": 3, "is_polar": false, "nearest_neighbours_Å": {"Ag–Al": 2.64, "Mg–Ag": 2.75}, "neighbours": {"Mg": "7 Ag at 2.75 to 3.05 Å and 6 Al (1 at 2.94, 2 at 3.21 and 3 at 3.27 Å)", "Ag1": "2 Al at 2.65 Å, 2 Ag at 2.70 Å and 4 Mg at 2.92 Å", "Ag2": "4 Al (1 at 2.64, 2 at 2.65 and 1 at 3.08 Å), 4 Ag (1 at 2.70, 2 at 2.84 and 1 at 2.93 Å) and 3 Mg (1 at 2.75 and 2 at 3.05 Å)", "Ag3": "4 Al (2 at 2.71, 1 at 3.20 and 1 at 3.29 Å), 6 Ag at 2.84 to 3.16 Å and 2 Mg at 2.86 and 2.91 Å [distorted anticuboctahedron]", "Al1": "8 Ag (2 at 2.64, 4 at 2.71 and 2 at 3.29 Å) and 4 Mg at 3.27 Å", "Al2": "7 Ag (3 at 2.65 and 4 at 3.08 to 3.29 Å), 2 Al at 2.75 Å and 4 Mg (1 at 2.94, 2 at 3.21 and 1 at 3.27 Å)"}, "shortest_distances_of_other_pairs_Å": {"Mg–Mg": 3.84}, "lowest_mixture_of_other_formulas": [{"formula": "MgAg2Al", "space_group": "Fm-3m", "share_of_atoms": 0.8, "formation_energy_eV_per_atom": -0.158, "structure_is_from": "the Materials Project"}, {"formula": "AgAl", "space_group": "Pmmn", "share_of_atoms": 0.2, "formation_energy_eV_per_atom": -0.043, "structure_is_from": "Alexandria"}], "energy_above_that_mixture_meV_per_atom": 93}, "notes_on_the_results": {"notes": ["No lower state came from starting with parallel spins."]}, "run_times": {"relaxation_and_ground_state": ["The learned potential PET-MAD, first guess at the structure, which DFT may not use (10 atoms): 16 s on 4 vCPUs (AMD EPYC).", "r²SCAN single point, 2 runs (10 atoms): 13 s (72 k-points, spin-polarised) and 34 s (243 k-points, light settings) on 4 vCPUs (Intel Xeon).", "r²SCAN single point, 3 runs (10 atoms): from 6 s to 11 s (both of those: 243 k-points, spin-polarised, light settings) on 16 vCPUs, summing to 25 s.", "r²SCAN relaxation (10 atoms, 240 k-points, 4 steps): 7 s on 16 vCPUs (AMD EPYC).", "r²SCAN single point with band energies (10 atoms, 240 k-points, bands at 347 k-points): 16 s on 16 vCPUs (Intel Xeon).", "Together these used 17 vCPU-minutes."]}}